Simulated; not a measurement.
{"formula": "Y2Rh4ZnGe3", "space_group": "P-4m2", "property": "relaxed structure and formation energy", "method": {"name": "r²SCAN", "program": "dft", "known_error": "On alloys and other crystals with few anions or none in our tests, it missed measured formation enthalpies by 0.05 eV per atom and volumes by 1.5% on average. Its competing phases and elements may have used any of our builds. Put on one zero, their energies agreed within 0.13 meV per atom in nine of ten, but about one magnetic run in fifty ended in another state."}, "notes": ["A learned potential took the relaxation's first steps, and DFT finished it. No distortion of lower symmetry was looked for, except any that an order of spins or orbitals brings, so the crystal may be unstable against one.", "The hull is built from a list of measured and predicted phases of these elements, in the same method. Most of those were relaxed by a learned potential and then loosely by DFT, which in a few left the potential's cell as it was.", "In our tests the cohesive energies of 22 transition metals missed by 0.4 eV per atom on average, and a compound carries its elements' errors in proportion.", "The states at the Fermi level are averaged over about 0.1 eV.", "A label such as Rh1 counts that element's sites, in the structure's order.", "The formation energy is relative to hcp Y (ferromagnetic in r²SCAN, unlike the real metal; the moments lower that metal by about 40 meV per Y atom), fcc Rh, hcp Zn and diamond Ge.", "Our list of phases has no other structure of this formula, so none was compared."], "values": {"formation_energy_eV_per_atom": -0.88, "energy_above_hull_meV_per_atom": 35, "cohesive_energy_eV_per_atom": 5.19, "band_gap_eV": 0.0, "states_at_fermi_level_per_eV_per_atom": 0.64, "unenhanced_sommerfeld_coefficient_mJ_per_K2_per_mol_of_atoms": 1.51, "density_g_per_cm3": 8.31, "volume_Å3_per_atom": 17.44, "magnetic_order": "none", "dimensions_of_bonding": 3, "is_polar": false, "nearest_neighbours_Å": {"Rh–Ge": 2.4, "Rh–Zn": 2.48, "Y–Rh": 3.15}, "neighbours": {"Y": "8 Rh (4 at 3.15 and 4 at 3.29 Å), 6 Ge (4 at 3.18 and 2 at 3.26 Å) and 2 Zn at 3.26 Å [1 more Ge at 3.89 Å]", "Rh1 and Rh2": "4 Ge at 2.46 Å, 4 Rh at 2.93 Å and 4 Y at 3.29 Å", "Rh3": "3 Ge (1 at 2.40 and 2 at 2.48 Å), 2 Zn at 2.48 Å and 4 Y at 3.15 Å", "Zn": "4 Rh at 2.48 Å, 4 Ge at 2.93 Å and 4 Y at 3.26 Å [distorted cuboctahedron]", "Ge1": "4 Rh at 2.48 Å, 4 Zn at 2.93 Å and 4 Y at 3.26 Å [distorted cuboctahedron]", "Ge2": "5 Rh (1 at 2.40 and 4 at 2.46 Å) and 4 Y at 3.18 Å"}, "shortest_distances_of_other_pairs_Å": {"Ge–Ge": 3.95}, "lowest_mixture_of_other_formulas": [{"formula": "Y4Rh7Ge6", "space_group": "Im-3m", "share_of_atoms": 0.85, "formation_energy_eV_per_atom": -1.001, "structure_is_by_analogy": true}, {"formula": "RhZn2", "space_group": "Cmcm", "share_of_atoms": 0.15, "formation_energy_eV_per_atom": -0.428, "structure_is_from": "Alexandria"}], "energy_above_that_mixture_meV_per_atom": 35}, "structure": {"cell": {"a": 4.141, "c": 10.166}, "sites": [["Y", "2g", 0, 0.5, 0.2519], ["Rh", "1a", 0, 0, 0], ["Rh", "1b", 0.5, 0.5, 0], ["Rh", "2g", 0, 0.5, 0.6338], ["Zn", "1c", 0.5, 0.5, 0.5], ["Ge", "1d", 0, 0, 0.5], ["Ge", "2g", 0, 0.5, 0.8695]], "relaxed_in": "r²SCAN", "before_relaxation": {"source": "a calculated one from the Alexandria database", "space_group": "P-4m2", "cell": {"a": 4.16, "c": 10.328}, "sites": [["Y", "2g", 0, 0.5, 0.2499], ["Rh", "1a", 0, 0, 0], ["Rh", "1b", 0.5, 0.5, 0], ["Rh", "2g", 0, 0.5, 0.6356], ["Zn", "1c", 0.5, 0.5, 0.5], ["Ge", "1d", 0, 0, 0.5], ["Ge", "2g", 0, 0.5, 0.8694]]}}, "notes_on_the_results": {"notes": ["No lower state came from starting with parallel or opposed spins."]}, "run_times": {"relaxation_and_ground_state": ["The learned potential PET-MAD, first guess at the structure, which DFT may not use (10 atoms): 15 s on 4 vCPUs (AMD EPYC).", "r²SCAN single point, 12 runs: from 8 s (10 atoms, 196 k-points, light settings) to 40 s (20 atoms, 98 k-points, spin-polarised, light settings) on 4 vCPUs (AMD EPYC), summing to 3.6 min.", "r²SCAN single point (20 atoms, 108 k-points, spin-polarised, light settings): 25 s on 16 vCPUs (AMD EPYC).", "r²SCAN relaxation (10 atoms, 256 k-points, 6 steps): 13 s on 16 vCPUs (AMD EPYC).", "r²SCAN single point with band energies (10 atoms, 256 k-points, bands at 126 k-points): 11 s on 16 vCPUs (AMD EPYC).", "Together these used 29 vCPU-minutes."]}}